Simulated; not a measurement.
{"material": "TiPt₈ on Ga₂AsP(110)", "family": "metallic compounds on III–V and II–VI semiconductors", "design": {"semiconductor": "Ga2AsP", "face": "(110)", "contact": "TiPt8"}, "name": "TiPt₈ on Ga₂AsP(110)", "semiconductor": "Ga2AsP", "semiconductor_face": "(110)", "contact": "TiPt8", "contact_structure": "relaxed from COD 1522696", "contact_space_group": "I4/mmm", "spin": "none, so any magnetic order is left out", "terminating_element": null, "segregated_element": null, "method": "Periodic cells of alternating semiconductor and contact, each with two interfaces and its own orientation of the contact, which takes the strain. The learned potential PET-MAD chose each cell's endings and arrangement. Our DFT code then relaxed all but the semiconductor's middle in r²SCAN (PAW, 480 eV). A barrier joins r²SCAN's Fermi level to the bulk's HSE06 band edges through the electrostatic potential in that middle, with spin–orbit coupling in the valence edge. It and the interface energy are means of the cell's two interfaces. The interface energy is against the bulk semiconductor and the strained contact, whose strain energy is the learned potential's, at the chemical potentials given, which are in the middle of any range that is left free, and against the pure element for any added atoms. That with no reservoir has each cell at the potentials that favour it least, of those that the two crystals allow with the difference between the two mixed elements held as given. A relaxation has settled once its forces are under 0.12 eV/Å and the next step promises under 0.03 eV, or once they are under 0.35 eV/Å and two steps have gained under 0.03 eV.", "check_against_measurements": {"summary": "This method failed its comparison with measurements on such contacts. Against 47 published barriers of cleanly laid contacts on III–V crystals, nearly all pure metals and two on an antimony-covered face, it was 0.30 eV off (root mean square), and 0.19 eV too low on average. The difference between two contacts on one crystal was 0.22 eV off, which is worse than the 0.17 eV of predicting none, though the difference between two semiconductors under one metal did beat that. These compounds, the ordered alloys and interface energies are unchecked. So these values are this method's, and aren't known to be a real contact's.", "properties": {}}, "notes": ["arsenic's chemical potential is against its layers as r²SCAN relaxed them, which lie much further apart than in grey arsenic", "every interface is clean and at 0 K; the search lets the outer 3 to 4 Å of each crystal mix, which for a reactive metal can take up most or all of the contact, as that may be only 11 Å thick", "the search is short and can miss the lowest arrangement, and the barriers have no image lowering or band bending", "the k-mesh is shifted to leave out the zone's centre, so states at a band's very edge aren't sampled; a negative barrier means that the Fermi level lies in the band, and its size is rough", "VASP supplied the band edges' small steps from the k-mesh to the true extrema, and the spin–orbit shift", "the two mixed elements' chemical potentials differ as the energies of formation of GaAs and GaP do, or as nearly as the contact allows", "Ga₂AsP is an ordered crystal, which stands for the alloy with equal parts"], "caution": "Some of these results are doubtful; see the notes after them.", "electron_barrier_eV": 0.95, "hole_barrier_eV": 0.86, "hse06_band_gap_eV": 1.81, "interface_energy_J_per_m2": 0.04, "interface_energy_with_no_reservoir_J_per_m2": 0.08, "values_are": "means over the cells", "cells_without_a_result": 0, "barrier_standard_error_eV": 0.14, "barrier_standard_error_is": "from the 0.14 eV by which such a contact's cells usually scatter", "chemical_potentials_against_the_elements_eV": {"Ga": -0.44, "As": -0.44, "P": -0.59, "Ti": -2.2, "Pt": -0.28}, "cells": [{"contact_face": "(110)", "contact_strains_percent": [0.5, -5.8], "area_angstrom2": 87.4, "formula": "As28Ga61P32Pt96Ti12", "electron_barrier_eV": 0.95, "hole_barrier_eV": 0.86, "interface_energy_J_per_m2": 0.04, "rough_electron_barriers_at_the_semiconductors_upper_and_lower_faces_from_the_field_in_its_middle_eV": [0.88, 1.01], "k_mesh": [4, 2, 1], "largest_force_eV_per_angstrom": 0.085, "relaxation_settled": true, "thickest_mixed_layer_angstrom": 2.5, "contact_atoms": 108, "contact_atoms_over_3.6_angstrom_from_the_semiconductors": 70, "structure_from_the_learned_potential": {"lattice_angstrom": [[7.861, 0.0, 0.0], [0.0, 11.122, 0.0], [2.235, 0.355, 47.774]], "species": ["Ti", "Ti", "Pt", "Pt", "Pt", "Pt", "Ti", "Ti", "Pt", "Pt", "Pt", "Pt", "Pt", "Pt", "Ga", "Ga", "Pt", "Pt", "Pt", "Pt", "Pt", "Pt", "Pt", "Pt", "P", "P", "Ga", "Ga", "P", "P", "Pt", "Pt", "Ga", "Ga", "As", "As", "Ga", "Ga", "As", "As", "P", "P", "P", "P", "Ga", "Ga", "Ga", "Ga", "Ga", "Ga", "Ga", "Ga", "As", "As", "As", "As", "Ga", "P", "Ga", "P", "Ga", "P", "Ga", "P", "As", "Ga", "As", "Ga", "As", "Ga", "As", "Ga", "Ga", "P", "Ga", "P", "Ga", "P", "Ga", "P", "As", "Ga", "As", "Ga", "As", "Ga", "As", "Ga", "Ga", "P", "Ga", "P", "Ga", "P", "Ga", "P", "As", "Ga", "As", "Ga", "As", "Ga", "As", "Ga", "Ga", "P", "Ga", "P", "Ga", "P", "Ga", "P", "As", "As", "As", "As", "Ga", "Ga", "Ga", "Ga", "Ga", "Ga", "Ga", "Ga", "P", "P", "P", "P", "As", "As", "As", "As", "Ga", "Ga", "Ga", "Ga", "Pt", "Ga", "Ga", "Ga", "Ga", "P", "P", "P", "P", "Pt", "Pt", "Pt", "Pt", "Pt", "Pt", "Pt", "Pt", "Pt", "Pt", "Pt", "Ga", "Pt", "Pt", "Pt", "Pt", "Pt", "Pt", "Ti", "Ti", "Pt", "Ti", "Pt", "Ti", "Pt", "Pt", "Pt", "Pt", "Pt", "Pt", "Pt", "Pt", "Pt", "Pt", "Pt", "Pt", "Pt", "Pt", "Pt", "Pt", "Pt", "Pt", "Pt", "Pt", "Pt", "Pt", "Pt", "Pt", "Ti", "Ti", "Ti", "Ti", "Pt", "Pt", "Pt", "Pt", "Pt", "Pt", "Pt", "Pt", "Pt", "Pt", "Pt", "Pt", "Pt", "Pt", "Pt", "Pt", "Pt", "Pt", "Pt", "Pt", "Pt", "Pt", "Pt", "Pt", "Pt", "Pt", "Pt", "Pt", "Pt", "Pt", "Pt", "Pt"], "cartesian_positions_angstrom": [[7.541, 8.615, -17.9], [3.611, 8.62, -17.897], [1.62, 10.438, -17.912], [5.554, 10.439, -17.91], [7.532, 1.282, -17.815], [3.602, 1.279, -17.814], [5.583, 3.112, -17.761], [1.654, 3.11, -17.759], [7.568, 4.859, -17.654], [3.638, 4.858, -17.653], [5.586, 6.885, -17.65], [1.658, 6.89, -17.644], [5.572, 1.114, -15.874], [1.644, 1.108, -15.874], [7.552, 10.512, -15.833], [3.632, 10.51, -15.817], [5.631, 8.912, -15.733], [1.7, 8.926, -15.724], [1.685, 4.958, -15.595], [5.616, 4.961, -15.591], [7.502, 2.998, -15.558], [3.569, 2.996, -15.556], [3.673, 6.913, -15.353], [7.61, 6.913, -15.352], [5.665, 7.324, -14.098], [1.735, 7.335, -14.094], [3.696, 4.826, -13.97], [7.629, 4.826, -13.969], [6.561, 1.573, -13.822], [2.622, 1.571, -13.819], [0.508, 11.317, -13.609], [4.444, 11.336, -13.598], [5.789, 8.324, -11.873], [1.86, 8.329, -11.869], [3.845, 9.78, -11.847], [7.772, 9.777, -11.846], [5.962, 2.694, -11.741], [2.031, 2.696, -11.739], [3.986, 4.157, -11.703], [0.055, 4.157, -11.702], [5.917, 6.998, -9.869], [1.988, 6.998, -9.869], [5.886, 1.336, -9.809], [1.956, 1.335, -9.809], [7.846, 11.119, -9.813], [3.916, 11.119, -9.812], [0.026, 5.674, -9.804], [3.957, 5.672, -9.804], [1.968, 2.735, -7.881], [5.899, 2.736, -7.881], [5.904, 8.3, -7.858], [1.973, 8.3, -7.858], [3.934, 4.18, -7.876], [0.004, 4.181, -7.877], [3.937, 9.721, -7.837], [0.006, 9.721, -7.838], [7.864, 0.052, -5.888], [5.897, 6.943, -5.901], [7.862, 5.601, -5.895], [5.898, 1.4, -5.903], [3.933, 0.053, -5.888], [1.966, 6.943, -5.901], [3.932, 5.601, -5.895], [1.968, 1.4, -5.903], [7.861, 9.732, -3.931], [5.896, 8.293, -3.931], [7.861, 4.171, -3.931], [5.896, 2.732, -3.931], [3.93, 9.732, -3.931], [1.965, 8.293, -3.931], [3.93, 4.171, -3.931], [1.965, 2.732, -3.931], [7.861, 0.049, -1.965], [5.896, 6.951, -1.965], [7.861, 5.61, -1.965], [5.896, 1.39, -1.965], [3.93, 0.049, -1.965], [1.965, 6.951, -1.965], [3.93, 5.61, -1.965], [1.965, 1.39, -1.965], [7.861, 9.732, 0.0], [5.896, 8.293, 0.0], [7.861, 4.171, 0.0], [5.896, 2.732, 0.0], [3.93, 9.732, 0.0], [1.965, 8.293, 0.0], [3.93, 4.171, 0.0], [1.965, 2.732, 0.0], [7.861, 0.049, 1.965], [5.896, 6.951, 1.965], [7.861, 5.61, 1.965], [5.896, 1.39, 1.965], [3.93, 0.049, 1.965], [1.965, 6.951, 1.965], [3.93, 5.61, 1.965], [1.965, 1.39, 1.965], [7.861, 9.732, 3.931], [5.896, 8.293, 3.931], [7.861, 4.171, 3.931], [5.896, 2.732, 3.931], [3.93, 9.732, 3.931], [1.965, 8.293, 3.931], [3.93, 4.171, 3.931], [1.965, 2.732, 3.931], [7.858, 0.027, 5.896], [5.888, 6.948, 5.9], [7.86, 5.619, 5.886], [5.898, 1.384, 5.904], [3.925, 0.038, 5.892], [1.966, 6.953, 5.915], [3.925, 5.611, 5.876], [1.955, 1.383, 5.902], [-0.008, 9.656, 7.836], [3.92, 9.704, 7.854], [3.924, 4.183, 7.838], [0.003, 4.218, 7.879], [5.907, 2.781, 7.833], [1.951, 2.771, 7.836], [5.873, 8.249, 7.895], [1.969, 8.245, 7.926], [3.931, 11.25, 9.711], [0.0, 11.128, 9.734], [3.914, 5.538, 9.848], [7.847, 5.644, 9.863], [5.937, 1.368, 9.757], [1.914, 1.368, 9.769], [5.855, 6.927, 9.898], [1.981, 6.936, 9.961], [3.972, 9.885, 11.669], [3.878, 3.912, 11.684], [0.012, 9.75, 11.722], [7.788, 4.141, 11.818], [5.866, 2.508, 11.81], [1.885, 2.524, 11.818], [5.864, 8.321, 11.855], [2.044, 8.378, 11.908], [3.824, 5.577, 13.428], [6.243, 5.018, 13.689], [1.425, 5.027, 13.698], [3.856, 10.646, 13.94], [7.824, 10.591, 13.959], [3.245, 7.697, 13.983], [0.239, 7.275, 14.116], [5.831, 1.825, 14.178], [1.881, 1.847, 14.185], [5.784, 7.44, 14.17], [5.829, 10.88, 15.483], [7.784, 1.656, 15.47], [3.851, 1.653, 15.477], [1.89, 10.873, 15.526], [5.753, 3.592, 15.668], [7.695, 5.472, 15.704], [1.923, 3.606, 15.693], [7.683, 8.908, 15.718], [3.934, 8.988, 15.76], [1.94, 7.168, 15.875], [3.894, 5.377, 15.956], [5.866, 1.658, 17.678], [1.883, 1.66, 17.692], [7.811, 10.766, 17.699], [3.875, 10.812, 17.73], [5.809, 5.271, 17.772], [3.924, 7.203, 17.811], [7.802, 3.465, 17.785], [5.846, 8.999, 17.807], [1.935, 5.23, 17.833], [1.912, 9.019, 17.822], [7.788, 7.197, 17.846], [3.875, 3.366, 17.891], [5.848, 3.413, 19.746], [1.909, 3.41, 19.766], [7.816, 9.023, 19.772], [3.872, 9.035, 19.769], [7.805, 1.603, 19.734], [3.882, 1.591, 19.771], [1.921, 7.182, 19.83], [5.839, 7.187, 19.803], [7.803, 5.251, 19.811], [3.886, 5.252, 19.818], [1.908, 10.852, 19.769], [5.851, 10.836, 19.741], [7.81, 10.847, 21.865], [3.878, 10.846, 21.881], [1.915, 5.265, 21.884], [5.843, 5.265, 21.872], [7.808, 7.177, 21.879], [3.88, 7.182, 21.877], [1.91, 1.61, 21.88], [5.848, 1.606, 21.867], [7.807, 3.434, 21.89], [3.88, 3.431, 21.896], [1.913, 9.017, 21.9], [5.844, 9.019, 21.892], [1.914, 3.447, 23.888], [5.843, 3.446, 23.885], [3.88, 9.002, 23.878], [7.809, 9.004, 23.874], [7.808, 1.655, 23.89], [3.879, 1.653, 23.894], [1.914, 7.201, 23.883], [5.843, 7.202, 23.876], [7.807, 5.24, 23.881], [3.881, 5.241, 23.883], [1.912, 10.809, 23.89], [5.846, 10.812, 23.883], [7.81, 3.467, 25.89], [3.879, 3.467, 25.89], [1.915, 8.984, 25.862], [5.845, 8.986, 25.858], [1.913, 1.636, 25.897], [5.844, 1.636, 25.895], [3.881, 7.156, 25.898], [7.809, 7.156, 25.896], [1.914, 5.284, 25.907], [5.844, 5.283, 25.906], [3.88, 10.832, 25.882], [7.809, 10.832, 25.881], [1.909, 10.814, 27.903], [5.84, 10.814, 27.903], [3.887, 5.29, 28.056], [7.817, 5.289, 28.052], [1.919, 7.137, 28.036], [5.849, 7.138, 28.036], [3.875, 1.646, 27.964], [7.805, 1.646, 27.964], [1.916, 3.484, 28.025], [5.847, 3.483, 28.026], [3.881, 8.945, 27.983], [7.81, 8.946, 27.983]]}, "structure_relaxed_in_r2scan": {"lattice_angstrom": [[7.861, 0.0, 0.0], [0.0, 11.122, 0.0], [2.229, 0.367, 47.778]], "species": ["Ti", "Ti", "Pt", "Pt", "Pt", "Pt", "Ti", "Ti", "Pt", "Pt", "Pt", "Pt", "Pt", "Pt", "Ga", "Ga", "Pt", "Pt", "Pt", "Pt", "Pt", "Pt", "Pt", "Pt", "P", "P", "Ga", "Ga", "P", "P", "Pt", "Pt", "Ga", "Ga", "As", "As", "Ga", "Ga", "As", "As", "P", "P", "P", "P", "Ga", "Ga", "Ga", "Ga", "Ga", "Ga", "Ga", "Ga", "As", "As", "As", "As", "Ga", "P", "Ga", "P", "Ga", "P", "Ga", "P", "As", "Ga", "As", "Ga", "As", "Ga", "As", "Ga", "Ga", "P", "Ga", "P", "Ga", "P", "Ga", "P", "As", "Ga", "As", "Ga", "As", "Ga", "As", "Ga", "Ga", "P", "Ga", "P", "Ga", "P", "Ga", "P", "As", "Ga", "As", "Ga", "As", "Ga", "As", "Ga", "Ga", "P", "Ga", "P", "Ga", "P", "Ga", "P", "As", "As", "As", "As", "Ga", "Ga", "Ga", "Ga", "Ga", "Ga", "Ga", "Ga", "P", "P", "P", "P", "As", "As", "As", "As", "Ga", "Ga", "Ga", "Ga", "Pt", "Ga", "Ga", "Ga", "Ga", "P", "P", "P", "P", "Pt", "Pt", "Pt", "Pt", "Pt", "Pt", "Pt", "Pt", "Pt", "Pt", "Pt", "Ga", "Pt", "Pt", "Pt", "Pt", "Pt", "Pt", "Ti", "Ti", "Pt", "Ti", "Pt", "Ti", "Pt", "Pt", "Pt", "Pt", "Pt", "Pt", "Pt", "Pt", "Pt", "Pt", "Pt", "Pt", "Pt", "Pt", "Pt", "Pt", "Pt", "Pt", "Pt", "Pt", "Pt", "Pt", "Pt", "Pt", "Ti", "Ti", "Ti", "Ti", "Pt", "Pt", "Pt", "Pt", "Pt", "Pt", "Pt", "Pt", "Pt", "Pt", "Pt", "Pt", "Pt", "Pt", "Pt", "Pt", "Pt", "Pt", "Pt", "Pt", "Pt", "Pt", "Pt", "Pt", "Pt", "Pt", "Pt", "Pt", "Pt", "Pt", "Pt", "Pt"], "cartesian_positions_angstrom": [[7.545, 8.596, -17.906], [3.616, 8.602, -17.904], [1.632, 10.433, -17.905], [5.562, 10.434, -17.903], [7.538, 1.292, -17.811], [3.607, 1.291, -17.809], [5.585, 3.11, -17.745], [1.654, 3.11, -17.744], [7.562, 4.85, -17.664], [3.633, 4.847, -17.663], [5.583, 6.87, -17.637], [1.66, 6.873, -17.635], [5.562, 1.11, -15.85], [1.632, 1.104, -15.851], [7.56, 10.523, -15.87], [3.638, 10.526, -15.862], [5.634, 8.895, -15.742], [1.705, 8.907, -15.737], [1.678, 4.952, -15.605], [5.607, 4.957, -15.597], [7.505, 3.001, -15.571], [3.573, 2.999, -15.565], [3.661, 6.946, -15.333], [7.6, 6.947, -15.334], [5.653, 7.326, -14.072], [1.721, 7.343, -14.067], [3.691, 4.828, -13.981], [7.628, 4.827, -13.982], [6.575, 1.587, -13.83], [2.639, 1.585, -13.83], [0.493, 11.327, -13.598], [4.426, 11.337, -13.591], [5.794, 8.337, -11.869], [1.863, 8.344, -11.863], [3.846, 9.792, -11.834], [7.772, 9.792, -11.834], [5.947, 2.682, -11.748], [2.018, 2.684, -11.747], [3.974, 4.152, -11.712], [0.044, 4.15, -11.713], [5.914, 6.999, -9.868], [1.984, 6.999, -9.868], [5.874, 1.347, -9.801], [1.943, 1.345, -9.802], [7.832, 11.13, -9.813], [3.903, 11.13, -9.813], [0.023, 5.673, -9.816], [3.954, 5.673, -9.815], [1.961, 2.738, -7.875], [5.891, 2.739, -7.874], [5.903, 8.294, -7.862], [1.972, 8.294, -7.862], [3.928, 4.183, -7.877], [-0.002, 4.184, -7.878], [3.936, 9.72, -7.838], [0.005, 9.72, -7.838], [7.864, 0.055, -5.893], [5.895, 6.944, -5.898], [7.86, 5.605, -5.9], [5.898, 1.399, -5.899], [3.933, 0.055, -5.893], [1.964, 6.944, -5.898], [3.929, 5.605, -5.899], [1.968, 1.398, -5.899], [7.861, 9.732, -3.931], [5.896, 8.293, -3.931], [7.861, 4.171, -3.931], [5.896, 2.732, -3.931], [3.93, 9.732, -3.931], [1.965, 8.293, -3.931], [3.93, 4.171, -3.931], [1.965, 2.732, -3.931], [7.861, 0.049, -1.965], [5.896, 6.951, -1.965], [7.861, 5.61, -1.965], [5.896, 1.39, -1.965], [3.93, 0.049, -1.965], [1.965, 6.951, -1.965], [3.93, 5.61, -1.965], [1.965, 1.39, -1.965], [7.861, 9.732, 0.0], [5.896, 8.293, 0.0], [7.861, 4.171, 0.0], [5.896, 2.732, 0.0], [3.93, 9.732, 0.0], [1.965, 8.293, 0.0], [3.93, 4.171, 0.0], [1.965, 2.732, 0.0], [7.861, 0.049, 1.965], [5.896, 6.951, 1.965], [7.861, 5.61, 1.965], [5.896, 1.39, 1.965], [3.93, 0.049, 1.965], [1.965, 6.951, 1.965], [3.93, 5.61, 1.965], [1.965, 1.39, 1.965], [7.861, 9.732, 3.931], [5.896, 8.293, 3.931], [7.861, 4.171, 3.931], [5.896, 2.732, 3.931], [3.93, 9.732, 3.931], [1.965, 8.293, 3.931], [3.93, 4.171, 3.931], [1.965, 2.732, 3.931], [7.862, 0.03, 5.9], [5.89, 6.944, 5.892], [7.864, 5.618, 5.896], [5.901, 1.386, 5.902], [3.929, 0.04, 5.898], [1.97, 6.95, 5.91], [3.928, 5.61, 5.881], [1.96, 1.384, 5.9], [0.001, 9.648, 7.826], [3.927, 9.696, 7.848], [3.932, 4.179, 7.836], [0.01, 4.218, 7.888], [5.917, 2.773, 7.842], [1.955, 2.766, 7.841], [5.88, 8.24, 7.888], [1.978, 8.236, 7.928], [3.935, 11.238, 9.716], [0.011, 11.124, 9.724], [3.925, 5.547, 9.852], [7.86, 5.629, 9.894], [5.942, 1.347, 9.74], [1.925, 1.359, 9.757], [5.873, 6.93, 9.885], [1.99, 6.935, 9.959], [3.973, 9.872, 11.669], [3.897, 3.902, 11.66], [0.043, 9.762, 11.712], [7.804, 4.14, 11.866], [5.884, 2.518, 11.786], [1.897, 2.534, 11.809], [5.892, 8.324, 11.84], [2.053, 8.333, 11.949], [3.866, 5.516, 13.453], [6.296, 5.094, 13.73], [1.461, 5.069, 13.782], [3.851, 10.644, 13.929], [7.809, 10.613, 13.943], [3.289, 7.623, 14.001], [0.229, 7.309, 14.093], [5.837, 1.842, 14.155], [1.869, 1.835, 14.175], [5.761, 7.499, 14.163], [5.818, 10.899, 15.443], [7.776, 1.697, 15.475], [3.856, 1.668, 15.441], [1.885, 10.876, 15.501], [5.742, 3.599, 15.665], [7.735, 5.446, 15.766], [1.959, 3.565, 15.725], [7.668, 8.947, 15.709], [3.92, 8.999, 15.756], [1.911, 7.22, 15.883], [3.882, 5.381, 16.001], [5.856, 1.661, 17.647], [1.885, 1.639, 17.69], [7.798, 10.773, 17.698], [3.873, 10.816, 17.731], [5.803, 5.253, 17.784], [3.921, 7.212, 17.793], [7.796, 3.468, 17.787], [5.832, 9.017, 17.78], [1.918, 5.241, 17.823], [1.912, 9.048, 17.843], [7.77, 7.225, 17.819], [3.869, 3.365, 17.907], [5.844, 3.406, 19.748], [1.901, 3.414, 19.753], [7.8, 9.038, 19.774], [3.875, 9.039, 19.77], [7.804, 1.593, 19.72], [3.873, 1.588, 19.757], [1.908, 7.188, 19.817], [5.838, 7.187, 19.774], [7.794, 5.264, 19.797], [3.877, 5.266, 19.804], [1.905, 10.852, 19.79], [5.842, 10.853, 19.746], [7.806, 10.859, 21.88], [3.875, 10.86, 21.894], [1.911, 5.272, 21.87], [5.839, 5.274, 21.863], [7.801, 7.182, 21.866], [3.878, 7.184, 21.861], [1.907, 1.619, 21.872], [5.845, 1.607, 21.864], [7.8, 3.438, 21.89], [3.884, 3.435, 21.895], [1.91, 9.02, 21.904], [5.837, 9.021, 21.893], [1.911, 3.453, 23.885], [5.841, 3.453, 23.886], [3.875, 9.004, 23.887], [7.804, 9.007, 23.88], [7.806, 1.665, 23.892], [3.876, 1.663, 23.895], [1.909, 7.205, 23.878], [5.841, 7.208, 23.873], [7.805, 5.245, 23.875], [3.877, 5.248, 23.877], [1.909, 10.815, 23.899], [5.841, 10.815, 23.893], [7.806, 3.47, 25.888], [3.875, 3.47, 25.885], [1.909, 8.985, 25.867], [5.841, 8.989, 25.863], [1.907, 1.635, 25.911], [5.838, 1.635, 25.91], [3.879, 7.155, 25.905], [7.804, 7.155, 25.903], [1.912, 5.296, 25.898], [5.842, 5.294, 25.899], [3.872, 10.837, 25.885], [7.805, 10.839, 25.883], [1.907, 10.816, 27.925], [5.836, 10.818, 27.924], [3.88, 5.286, 28.044], [7.809, 5.284, 28.044], [1.91, 7.13, 28.047], [5.843, 7.13, 28.05], [3.874, 1.639, 27.972], [7.804, 1.638, 27.971], [1.912, 3.49, 28.024], [5.842, 3.489, 28.025], [3.876, 8.945, 28.0], [7.806, 8.947, 28.0]]}}], "notes_on_the_results": {"notes": ["in its cell the two crystals have mixed, so the interface isn't abrupt: the barrier there is that of the mixed layer found, and not of the contact's own crystal and face, and the interface energy includes the heat of that reaction, as far as this thin cell and short search let it go"]}, "run_times": ["structure search with the learned potential PET-MAD, 2 runs (188 to 229 atoms): 708 to 1,286 s each on 16 vCPUs (AMD EPYC, Intel Xeon).", "r²SCAN relaxation in our DFT code (229 atoms): 546 s on 60 vCPUs (Intel Xeon).", "r²SCAN single point in our DFT code (229 atoms): 623 s on 60 vCPUs (AMD EPYC)."]}